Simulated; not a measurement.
{"formula": "CsMnBr3", "space_group": "P6_3/mmc", "property": "relaxed structure and ground state", "method": {"name": "PBE+U (U = 3.9 eV on Mn)", "program": "dft", "in_general": "The crystal is relaxed with density functional theory in a plane-wave PAW code, using PBE+U, with spin. That is PBE, a GGA functional, with Dudarev's U of 2.4 eV on V, 2.8 eV on Cr, 3.9 eV on Mn, 3.5 eV on Fe, 3.32 eV on Co, 6.2 eV on Ni, 4.38 eV on Mo and 6.2 eV on W. DFT starts from a learned potential's guess (PET-MAD or PET-OMat) where that lies near the starting structure, and from the starting structure too where the guess goes far. A few collinear magnetic orders are tried wherever a moment survives, and the relaxation keeps the starting symmetry unless such an order, or an order of the orbitals, lowers it. All this is at 0 K, for perfectly ordered crystals, without zero-point energy, spin–orbit coupling or long-range dispersion forces. Each U acts on the metal's d orbitals, made orthogonal to its neighbours' orbitals. The values are those that Wang et al. use (2021, Sci. Rep. 11, 15496), but we refitted V's, Cr's and Fe's to measured enthalpies, since theirs act on other orbitals and are too strong on these. With a U the d electrons can settle in several states, so the DFT code searches for the lowest within the cell. Where its orbitals have less symmetry than the crystal, the atoms are free to follow.", "caveats": ["The reference energies of O₂, F₂, Cl₂ and each metal with a U, and most values of U, were fitted to measured formation enthalpies, which may have included this crystal's."]}, "caution": "Some of these results are doubtful; see the notes after them.", "structure": {"cell": {"a": 7.852, "c": 6.665}, "sites": [["Cs", "2c", "1/3", "2/3", 0.25], ["Mn", "2a", 0, 0, 0], ["Br", "6h", 0.8409, 0.6818, 0.25]], "relaxed_in": "PBE+U (U = 3.9 eV on Mn)", "starting_structure": "a measured one from the Crystallography Open Database", "before_relaxation": {"space_group": "P6_3/mmc", "cell": {"a": 7.618, "c": 6.519}, "sites": [["Cs", "2c", "1/3", "2/3", 0.25], ["Mn", "2a", 0, 0, 0], ["Br", "6h", 0.847, 0.694, 0.25]]}}, "values": {"volume_Å3_per_atom": 35.59, "density_g_per_cm3": 3.99, "formation_energy_eV_per_atom": -1.46, "band_gap_eV": 3.68, "least_direct_gap_eV": 3.68, "magnetic_order": "antiferromagnetic", "net_spin_moment_μB_per_formula_unit": 0.0, "largest_atomic_spin_moment_μB": 4.57}, "measured": ["Measured at an unlisted temperature: a = 7.618 Å and c = 6.519 Å (Seifert and Dau, Zeitschrift für anorganische und allgemeine Chemie 391, 302, 1972; COD 1532232). The relaxed volume is 8.6% larger. In the measured cell, the relaxed fractional coordinates put every atom within 0.08 Å of its measured place."], "notes_on_the_results": {"notes": ["Relaxed CsMnBr₃: space group P6_3/mmc, 10 atoms in the primitive cell, 35.59 Å³ per atom, 3.99 g/cm³", "Neighbours: Cs has 12 Br (6 at 3.93 and 6 at 4.09 Å) [CsBr₁₂ anticuboctahedron]. Mn has 6 Br at 2.73 Å [MnBr₆ octahedron, angles 87 to 93°]. Br has 2 Mn at 2.73 Å (75° apart) and 4 Cs (2 at 3.93 and 2 at 4.09 Å). The shortest Mn–Mn distance is 3.33 Å.", "Formation energy: −1.460 eV per atom, from bcc Cs (space group Im-3m), Mn's fitted energy and solid Br₂ (space group Cmce).", "Magnetism: antiferromagnetic, with no net moment. Spins are opposed in all of the Mn–Mn pairs at 3.33 Å. The spins form alternating (001) layers, 3.3 Å apart. The moments within atomic spheres, whose radii are about 0.4 of each atom's shortest bond and so grow with it, are Mn ±4.57 μB.", "This is the lowest state found from six collinear starts. On the structure relaxed from parallel spins, rougher runs with fewer k-points give the states these energies in meV per Mn, by the share of Mn–Mn pairs that are opposed: all at 3.35 Å and 2/3 at 7.85 Å, −17.8; this order (all at 3.35 Å and none at 7.85 Å), −17.7; half at 3.35 Å and 2/3 at 7.85 Å, −9.5; half at 3.35 Å and none at 7.85 Å, −9.2; parallel, 0. With each relaxed and with the full k-points, this state lies 18.2 meV per Mn below parallel spins. The order that is lowest in the list has no final run to set against this one, so the pattern of the opposed spins is in doubt. The list leaves out further states, from −0.6 up.", "Occupations of the d shells' natural orbitals, out of 1 for each spin, with U = 3.9 eV on Mn: Mn, majority 1.00 × 5 and minority 0.10 × 2, 0.02 × 3.", "Band gap (PBE+U): 3.68 eV, direct, at Γ."], "on_the_method": {"caveats": ["The order that is lowest in the list has no final run to set against this one, so the pattern of the opposed spins is in doubt."]}}, "run_times": {"this_calculation": ["PBE+U single point, 10 runs (spin-polarised): from 7 s (10 atoms, 36 k-points) to 33 s (20 atoms, 24 k-points, light settings) on 4 vCPUs, summing to 2.5 min.", "PBE+U relaxation, 2 runs (10 atoms, 36 k-points, spin-polarised): 23 s (5 steps) and 37 s (4 steps) on 4 vCPUs.", "PBE+U relaxation, 2 runs (10 atoms, 150 k-points, spin-polarised): 14 s (4 steps) and 24 s (2 steps) on 16 vCPUs.", "PBE+U single point with band energies, 2 runs (10 atoms, 150 k-points, spin-polarised): 9 s (bands at 53 k-points) and 36 s (bands at 34 k-points) on 16 vCPUs.", "Together these used 36 vCPU-minutes."]}}